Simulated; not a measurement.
{"property": "adsorption energy beyond DFT", "adsorbate": "NH2", "adsorbate_name": "amino radical", "adsorbate_formula": "H2N", "surface": "bare Pt(111)", "series": ["Adsorption of NHx on bare Pt(111), changing the number of H", "Adsorption of the radicals CH3, NH2, OH and F on bare Pt(111), changing the element", "Adsorption of NH2 on the close-packed faces of bare metals, changing the metal"], "definition": "The energy of the slab with one adsorbate, less those of the relaxed clean slab and the free adsorbate, so that a negative one means binding. It has no zero-point, thermal or spin–orbit term.", "slab": "The slab was cut from the bulk crystal, with 4 atomic layers. The lowest 2 are held at the bulk's places. Its cell has 64 Pt, and one adsorbate on one side, which is 0.94 per nm².", "structures": "A value beyond DFT is from single points on r²SCAN+rVV10's lattice and structures, and not at its own minimum. The structure with the adsorbate is the lowest found in which it stays whole, from poses that learned potentials proposed. Its N is bonded to 2 Pt of the surface.", "methods": {"RPA": "Exact exchange and the RPA's correlation on PBEsol's orbitals, with PAW, cutoffs of 570 eV for the orbitals and 200 eV for the response, and the DFT code's own corrections for that cutoff and for the mesh. It takes the whole slab, without spin, in a cell 22 Å high, with a shifted 2×2 mesh, and the free adsorbate in a box, spin-polarised, with 1 unpaired electron. The slab has Fermi–Dirac smearing of 0.1 eV.", "the functionals": "Plane-wave PAW DFT, with a dipole correction and Gaussian smearing of 0.2 eV, extrapolated to none. r²SCAN+rVV10 relaxed the slabs at a cutoff of 570 eV with a Γ-centred 3×3 mesh. rev-vdW-DF2, vdW-DF2 and RPBE each relaxed the lowest structure and its references again, with no search of its own (so a looser form may be lower in it) and with the slab scaled to its own lattice, at 510 eV (570 for vdW-DF2). The free adsorbate is in a box, at Γ with 0.01 eV of smearing. The DFT code's cutoffs are the middle of a smooth edge, and its single points have its search for lower electronic states. The slab's runs have no spin, and that with the adsorbate was tested for a magnetic state."}, "known_errors": {"beyond DFT": "Against 14 measured energies of H, O, I, CH₃, CO and NO on late transition metals, RPA erred by 0.12 eV (6%) on average, which met our marks; r²SCAN+rVV10 erred by 0.54 eV (27%) in the same cases. In tests of convergence alone, a finer mesh or a higher response cutoff moved the RPA by 0.01 eV (1%) on average.", "the functionals": "Against 21 measured energies of atoms, CH₃, CO and NO on late transition metals, most at a higher coverage than ours, r²SCAN+rVV10 failed our check. It missed them by 0.55 eV on average (23% of their mean), always binding too strongly, and changes between like cases by 0.14 eV (38%). The other methods' errors in the energies were 20% in rev-vdW-DF2, 8% in vdW-DF2 and 8% in RPBE. For CO and NO alone r²SCAN+rVV10's error was 51%, and it put CO on another site on 4 of 5 metals where it is measured on top. Against the RPA on its own structures, on Cu, Ru, Mo and TiN, r²SCAN+rVV10 bound molecules more strongly by 0.42 eV on average (44%, in 38 cases), and atoms and radicals by 0.45 eV (12%, in 17). rev-vdW-DF2 did so by 21% and 13%. In 70 random cases, two searches that were at least as thorough as this one differed by over 0.05 eV in five (by up to 1.2 eV, or about 50%), and in a sixth only one of them found a minimum with the molecule whole. So a lower structure is missed in a few per cent or more. In 25 cases, 1.3 to 2 times the area moved the energy by 0.02 eV on average (1%), and 0.19 at most. On ten metallic faces two more held layers moved CO's and O's energies by 0.06 eV on average (2%), and by 0.13 at most."}, "notes": ["The energies here count from the unsheared slab, with the crystal's own stacking."], "doubts": ["Some of these results are doubtful; see the notes after them."], "adsorption_energy_eV": {"RPA": -2.47, "r²SCAN+rVV10": -2.69, "rev-vdW-DF2": -2.73, "vdW-DF2": -2.24, "RPBE": -2.09}, "agreement": "All the methods agree on the sign.", "structure": {"about": "In Å, from the slab's nearest atom, with z along the outward normal.", "cell_ang": [[11.102, 0.0, 0.0], [-5.551, 9.615, 0.0], [0.0, 0.0, 24.0]], "adsorbate": ["N -1.41 -0.12 1.49", "H -1.41 0.68 2.11", "H -1.41 -0.98 2.04"], "nearest_atoms_of_the_slab": ["Pt 0.00 0.00 0.00", "Pt -2.82 0.00 0.00", "Pt -1.41 -2.56 -0.19", "Pt -1.41 2.44 -0.16", "Pt -4.19 -2.47 -0.12", "Pt 1.37 -2.47 -0.12", "Pt 1.38 2.39 -0.10", "Pt -4.21 2.39 -0.10", "Pt -1.41 0.72 -2.38", "Pt -0.02 -1.68 -2.38"]}, "notes_on_the_results": {"doubts": ["In r²SCAN+rVV10, the DFT code gave the warning unconfirmed_nonmagnetic_state for the slab with the adsorbate."]}, "run_times": ["the RPA on PBEsol's orbitals, in the DFT code (67 atoms): 196 s on one H100.", "the RPA on PBEsol's orbitals, in the DFT code (64 atoms): 173 s on one H200.", "the RPA on PBEsol's orbitals, for the free adsorbate, in the DFT code (3 atoms): 16 s on one H100."]}